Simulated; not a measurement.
{"formula": "K2CaCl4", "space_group": "Pbam", "property": "electric field gradients and quadrupole couplings", "method": {"name": "r²SCAN+rVV10", "program": "dft", "known_error": "In our tests on 74 crystals, 83 quadrupole couplings of various elements lay typically 10% from the measured ones, and within 25% four times in five, though small ones can be far off."}, "notes": ["The gradients are for atoms at rest. Vzz is the tensor's principal value of largest size. A coupling is the size of eQVzz/h, for the isotope's tabulated quadrupole moment Q (Stone, IAEA, INDC(NDS)-0833, 2021). A site's number counts its element's sites in the structure's order.", "The remaining notes are on the crystal's structure and ground state.", "The gap of a halide in r²SCAN+rVV10 is typically 25 to 35% too narrow, by our tests."], "caution": "Some of these results are doubtful; see the notes after them.", "structure": {"cell": {"a": 7.654, "b": 12.457, "c": 4.239}, "sites": [["K", "4g", 0.0794, 0.3196, 0], ["Ca", "2b", 0, 0, 0.5], ["Cl", "4g", 0.2232, 0.0499, 0], ["Cl", "4h", 0.1333, 0.8009, 0.5]], "relaxed_in": "r²SCAN+rVV10", "starting_structure": "a calculated one, made by putting other elements into a structure from the Materials Project or the Crystallography Open Database and relaxing it with the learned potential PET-OMat"}, "values": {"sites": {"K": {"Vzz_1e21_V_per_m2": -1.24, "asymmetry": 0.89, "isotope": "39K", "quadrupole_coupling_size_MHz": 1.8, "highest_NQR_line_MHz": 1.01}, "Ca": {"Vzz_1e21_V_per_m2": -1.93, "asymmetry": 0.93, "isotope": "43Ca", "quadrupole_coupling_size_MHz": 1.9, "highest_NQR_line_MHz": 0.37}, "Cl1": {"Vzz_1e21_V_per_m2": -2.18, "asymmetry": 0.58, "Vzz_axis": "at 81° to its shortest bond (to Ca)", "isotope": "35Cl", "quadrupole_coupling_size_MHz": 4.31, "highest_NQR_line_MHz": 2.27}, "Cl2": {"Vzz_1e21_V_per_m2": 1.1, "asymmetry": 0.59, "Vzz_axis": "towards a neighbouring Ca", "isotope": "35Cl", "quadrupole_coupling_size_MHz": 2.18, "highest_NQR_line_MHz": 1.15}}}, "ground_state": {"method": "r²SCAN+rVV10", "program": "dft", "energy_above_hull_meV_per_atom": 1, "magnetic_order": "none"}, "notes_on_the_results": {"notes": ["By Löwdin's projections, Cl1's p orbital along the axis of Vzz holds 1.91 electrons, and the two across it 1.87 each on average; Cl2's p orbital along the axis of Vzz holds 1.88 electrons, and the two across it 1.92 each on average. These counts move charge from anions to cations, so they compare only between sites with like neighbours, and to about 0.03 electron. In our tests an imbalance of under 0.2 electron followed the gradient poorly.", "Where the asymmetry is near 1, Vzz's sign and axis say little."]}, "run_times": {"this_property": ["r²SCAN+rVV10 single point with electric field gradients (14 atoms, 135 k-points): 17 s on 16 vCPUs (Intel Xeon).", "r²SCAN+rVV10 single point (14 atoms, 135 k-points): 10 s on 16 vCPUs (AMD EPYC).", "Together these used 7.2 vCPU-minutes."]}}